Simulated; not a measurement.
{"formula": "BaZn3Sn4O12", "space_group": "Im-3", "property": "point defect", "of": {"defect": "N on O's site"}, "method": {"name": "DD-RSH-CAM supercell at one k-point, with the atoms held where r²SCAN left them after a search in PBEsol, and corrected for its size, with a higher spin's energy counted from its closed shell's by a second code", "program": "VASP 6.6.1, with our DFT code for the band gap and the permittivities, our DFT code for the energy of a higher spin against its closed shell, and pydefect 0.10.1 for the correction", "known_error": "Four deep acceptors' levels were 0.4 to 1.2 eV deeper than measured. None of those checks against measurement had a state whose energy was counted from its closed shell's by a second code, as one is here."}, "notes": ["In our tests on nine oxides of Zn, Cd or main-group metals, DD-RSH-CAM's gap was always wider than the measured one, by 0.7 eV on average. So this gap may be too wide, and levels may lie nearer one edge or both than is given.", "The remaining notes are on the crystal's structure and ground state.", "The gap of an oxide of Zn, Cd, In or tetravalent Sn in r²SCAN is often half the real one."], "caution": "Some of these results are doubtful; see the notes after them.", "values": {"host_band_gap_eV": 4.11, "stable_charges": null, "transition_levels": [{"charges": "+3/+2", "above_valence_band_eV": null, "below_conduction_band_eV": null}, {"charges": "+2/0", "above_valence_band_eV": null, "below_conduction_band_eV": null}, {"charges": "0/-1", "above_valence_band_eV": 3.13, "below_conduction_band_eV": 0.98}]}, "structure": {"cell": {"a": 7.794}, "sites": [["Ba", "2a", 0, 0, 0], ["Zn", "6b", 0, 0.5, 0.5], ["Sn", "8c", 0.25, 0.25, 0.25], ["O", "24g", 0, 0.1814, 0.3104]], "relaxed_in": "r²SCAN", "starting_structure": "a calculated one from the Alexandria database"}, "ground_state": {"method": "r²SCAN", "program": "our DFT code", "energy_above_hull_meV_per_atom": 79, "magnetic_order": "none"}, "notes_on_the_results": {"notes": ["Charges from +3 to −1 were calculated, in a supercell of 80 atoms whose images lie 11.0 Å apart. There, at one mean-value k-point, away from Γ, VASP relaxed 17 defect structures with PBEsol, and then, with r²SCAN, the best at each charge that the defect held. A relaxation stops, often at its first step in the second functional, once it is predicted to gain under 4 meV more in the first or 8 meV in the second, and that gain is counted. One that runs out of steps may have up to 50 meV left. The size correction (after Kumagai and Oba) uses a static permittivity of 22.", "VASP then ran DD-RSH-CAM on five of the defect's structures and on the perfect cell, with the atoms held. Those are the states that were stable in r²SCAN or might become so, and the hybrid hasn't tested any other charge. The valence-band top is the perfect cell's highest level, moved by r²SCAN's step from its k-point to the true top, and the gap of 4.1 eV is DD-RSH-CAM's by our DFT code. These values leave out spin–orbit coupling, which hardly changes the ground state's gap. DD-RSH-CAM's share of exact exchange falls from 100% at short range to 22% at long range, which is the inverse of the crystal's electronic permittivity, and is half way between at 0.3 Å.", "The level (0/−1) lies 3.13 eV above the valence-band top and 0.98 eV below the conduction-band bottom.", "At a charge of −1, it has 2 Zn at 1.97 to 2.19 Å and 2 Sn at 2.08 Å, where O had 1 Zn at 2.04 Å, 2 Sn at 2.07 Å and 1 Ba at 2.80 Å (of which 1 Ba is now 3.09 Å away), and lies 0.3 Å off the site. At a charge of 0, with one unpaired electron and 81% of the atoms' spin on one N, it has 1 Zn at 1.99 Å, 2 Sn at 2.14 Å and 1 Ba at 2.88 Å, where O had 1 Zn at 2.04 Å, 2 Sn at 2.07 Å and 1 Ba at 2.80 Å. At a charge of +2, with one unpaired electron and 62% of the atoms' spin on one N, it has 1 O at 1.44 Å, 1 Zn at 2.10 Å and 1 Ba at 2.72 Å, where O had 1 Zn at 2.04 Å, 2 Sn at 2.07 Å and 1 Ba at 2.80 Å (of which 2 Sn are now 2.29 Å away), and lies 0.5 Å off the site, and one O atom has moved 0.9 Å towards the defect's site. At a charge of +3, with two unpaired electrons and 81% of the atoms' spin on one N and one O, it has 1 O at 1.32 Å, 1 Zn at 2.12 Å and 1 Ba at 2.74 Å, where O had 1 Zn at 2.04 Å, 2 Sn at 2.07 Å and 1 Ba at 2.80 Å (of which 2 Sn are now 2.44 Å away), and lies 0.6 Å off the site, and one O atom has moved 0.9 Å towards the defect's site.", "Where a closed shell's last filled and first empty orbitals lay close in energy and were at least partly localised, our DFT code relaxed it in r²SCAN both without spin and as a triplet. For the charge of +3, where they lay 0.04 eV apart, the triplet was then relaxed in VASP too, and there it lies 0.49 eV lower than the closed shell, and so takes its place. Our DFT code then ran DD-RSH-CAM on both spins, each held at its own structure in r²SCAN. The higher spin's energy is VASP's for the closed shell plus our DFT code's difference, and its atoms' spins are our DFT code's, by Hirshfeld's partition. In DD-RSH-CAM the triplet at +3 is 1.94 eV lower than the closed shell, and takes its place. No state with opposed spins and no net moment was sought.", "At a charge of +3, DD-RSH-CAM leaves a force of 3.2 eV/Å, net of any in the perfect cell, on an atom, so that state might gain up to some tenths of an eV by relaxing.", "No charge more positive than +3 was calculated, though it may reach one, so a level may be missing. Each charge's spin was chosen at a k-point that splits degenerate levels, and in PBEsol unless another came close there or a triplet was run as above, so a higher one may be the true one. Only the nearest neighbours are listed, so longer bonds may be left out.", "With two or more holes, this defect may have a lower structure than the search found, since the atoms around it can then bond or move in more ways than were tried. So the values that this is likeliest to change aren't given, and the others are for the structures that were found."]}, "run_times": {"this_property": ["Our DFT code, r²SCAN DFPT permittivity and Born charges with their ground state (20 atoms, 4×4×4 k-mesh, further k-points of its own for the field's response): 25 s on 16 vCPUs (Intel Xeon).", "Our DFT code, RPA@r²SCAN dielectric matrix at one q-point with its ground state (20 atoms, 2 k-points, 987 empty bands, 150 eV screening cutoff): 28 s on 16 vCPUs (Intel Xeon).", "Our DFT code, DD-RSH-CAM single point (20 atoms, 32 k-points): 73 s on 16 vCPUs (Intel Xeon).", "Our DFT code, DD-RSH-CAM's screened stand-in single point with band energies (20 atoms, 32 k-points, bands at 1 k-point): 70 s on 16 vCPUs (Intel Xeon).", "Our DFT code, r²SCAN single point (20 atoms, 32 k-points): 7 s on 4 vCPUs (Intel Xeon).", "Our DFT code, HSE06 single point with band energies (20 atoms, 32 k-points, bands at 1 k-point): 53 s on 16 vCPUs (Intel Xeon).", "Our DFT code, r²SCAN single point with band energies (20 atoms, 5×5×5 k-mesh, bands at 4 k-points): 11 s on 4 vCPUs (Intel Xeon).", "Our DFT code, r²SCAN DFPT Γ-point phonons, permittivity and Born charges with their ground state (20 atoms, 4×4×4 k-mesh, further k-points of its own for the field's response): 71 s on 16 vCPUs (Intel Xeon).", "Our DFT code, r²SCAN DFPT Γ-point phonons with their ground state (20 atoms, 256 k-points): 1.7 min on 16 vCPUs (Intel Xeon).", "pydefect, finite-size charge corrections, 26 runs: 1 to 3 s each on 4 vCPUs, summing to 62 s.", "Our DFT code, r²SCAN relaxation of a supercell's atoms, to compare its spins, 2 runs (80 atoms, 1 k-point): 94 s (3 steps) and 5.5 min (spin-polarised, 6 steps) on 4 vCPUs (Intel Xeon).", "Our DFT code, DD-RSH-CAM single point of a supercell, to compare its spins, 2 runs (80 atoms, 1 k-point): 4.4 min and 14 min (spin-polarised) on 4 vCPUs (Intel Xeon).", "Its runs, timed or not, include those on the perfect crystal, and the semilocal search for the defect's structures."]}}